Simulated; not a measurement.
{"formula": "NiPd4Ag2", "space_group": "Cmmm", "property": "magnetic ground state among collinear orders", "method": {"name": "r²SCAN", "program": "dft", "known_error": "On metals of V to Ni other than oxides and halides in our tests, it told rightly whether a magnet has a net moment or is an antiferromagnet in 82 of 96, made strong magnets' net moments 14% too large on average, and gave moments to 13 of 22 that have no magnetic order. Its competing phases and elements may have used any of our builds. Put on one zero, their energies agreed within 0.13 meV per atom in nine of ten, but about one magnetic run in fifty ended in another state."}, "notes": ["The moments are spins alone, and a site's is that within a sphere whose radius is about 0.4 of its atom's shortest bond.", "A label such as Pd1 counts that element's sites, in the structure's order.", "Moments that are too large can reverse the polarisation's sign, as they do in iron.", "In our tests r²SCAN made most magnetic metals' net moments too large, a few by over half. A weak moment can be several times too large, and even a large one may not be real."], "caution": "Some of these results are doubtful; see the notes after them.", "values": {"magnetic_order": "ferromagnetic", "kind_of_order_is_decided_in_this_method": false, "net_moment_μB_per_formula_unit": 1.77, "magnetisation_T": 0.19, "site_moments_μB": {"Ni": 1.12, "Pd1": 0.08, "Pd2": 0.3}, "spin_polarisation_at_fermi_level_percent": -39, "list_of_orders": [{"order": "spins opposed in none of the Ni–Ni pairs at 2.77 Å, none at 2.78 Å and half at 13.93 Å", "energy_meV_per_magnetic_atom": -1.2}, {"order": "spins opposed in none of the Ni–Ni pairs at 2.77 Å, none at 2.78 Å and all at 13.93 Å", "energy_meV_per_magnetic_atom": -0.6}, {"order": "parallel spins", "energy_meV_per_magnetic_atom": 0}, {"order": "spins opposed in none of the Ni–Ni pairs at 2.77 Å, half at 2.78 Å and 1/4 at 13.93 Å", "energy_meV_per_magnetic_atom": 54}, {"order": "spins opposed in all of the Ni–Ni pairs at 2.77 Å, all at 2.78 Å and half at 13.93 Å", "energy_meV_per_magnetic_atom": 55}]}, "structure": {"cell": {"a": 2.78, "b": 27.692, "c": 2.768}, "sites": [["Ni", "2a", 0, 0, 0], ["Pd", "4i", 0, 0.1317, 0], ["Pd", "4j", 0, 0.44, 0.5], ["Ag", "4j", 0, 0.2943, 0.5]], "relaxed_in": "r²SCAN", "starting_structure": "a calculated one from the Alexandria database"}, "ground_state": {"method": "r²SCAN", "program": "dft", "energy_above_hull_meV_per_atom": 44}, "notes_on_the_results": {"notes": ["By their coarse meshes of k-points, the list's energies can be several meV off.", "The polarisation is averaged over about 0.1 eV, and is negative since it favours the minority spin.", "The magnetic order is undecided, since the lowest states are too close to rank with confidence. One of them has opposed spins and no net moment, and the values are for another.", "This is the lowest state found from 11 collinear starts. The list's distances and energies, per Ni, are from rougher runs with fewer k-points, on the structure relaxed from parallel spins. With the full k-points, and relaxed only where that promised a gain, the best other state (spins opposed in none of the pairs at 2.77 Å, none at 2.78 Å and all at 13.93 Å) lies 2.1 meV per Ni higher. The list leaves out further states, from +71 up."]}}